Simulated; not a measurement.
{"formula": "VF4", "space_group": "C2/m", "property": "effective masses", "method": {"name": "r²SCAN+U+rVV10 without spin–orbit coupling or phonons, as the bare bands' conductivity masses, averaged over each edge's carriers at 300 K", "program": "The DFT code and BoltzTraP2 26.3.1"}, "notes": ["A carrier's mass is the harmonic mean over directions.", "The distance to the next band is the least at one k-point, among the states within 0.1 eV of the edge.", "A density-of-states mass is that of one band with both spins which would hold as many carriers.", "The moments are held in their order, which a real crystal may have lost at 300 K. Another order, even of nearly the same energy, can halve or double a heavy mass.", "Values are capped at 50 mₑ. A heavier mass is only rough, and the interpolation's noise can make it far too light.", "These masses can depend strongly on the U, and with the same U two codes differed by a quarter in one of our tests. Real carriers in such a crystal may hop as small polarons, which are left out.", "Coordinates of k are in the reciprocal axes of the conventional cell.", "The remaining notes are on the crystal's structure and ground state.", "In our tests on five chlorides and bromides, the gap in r²SCAN with a U was up to 1.5 eV too narrow. We have tested no fluoride, whose gap may be several eV too narrow.", "r²SCAN+U+rVV10 can choose the wrong magnetic order, or give one to a crystal that really has none.", "A U can give moments to a compound with one d electron that really has none, as it does the metal SrVO₃, and VO₂, whose ions really pair."], "caution": "Some of these results are doubtful; see the notes after them.", "structure": {"cell": {"a": 9.806, "b": 3.018, "c": 4.617, "beta": 116.52}, "sites": [["V", "2a", 0, 0, 0], ["F", "4i", 0.1174, 0, 0.4125], ["F", "4i", 0.3882, 0, 0.051]], "relaxed_in": "r²SCAN+U+rVV10 (U = 1 eV on V)", "starting_structure": "a calculated one from the Materials Project"}, "values": {"electron_mass_mₑ": 24, "electron_masses_by_direction_mₑ": {"at 11° from the normal to the ab plane": 16, "along b": 23, "at 11° from a": "over 50"}, "electron_density_of_states_mass_mₑ": 20, "effective_density_of_conduction_states_at_300_K_per_cm3": 2.2e+21, "conduction_bottom_at": "zone-boundary point k = (0.5, 0.5, −0.5)", "distance_to_the_next_conduction_band_of_its_spin_eV": 0.0, "distance_to_the_conduction_bottom_of_the_other_spin_eV": 0.72, "hole_mass_mₑ": 8.3, "hole_masses_by_direction_mₑ": {"along b": 2.8, "at 19° from [10−1]": "over 50", "at 24° from [101]": "over 50"}, "hole_density_of_states_mass_mₑ": 19, "effective_density_of_valence_states_at_300_K_per_cm3": 2.2e+21, "valence_top_at": "near k = (0.01, 0.18, 0.49)", "distance_to_the_next_valence_band_of_its_spin_eV": 1.88, "distance_to_the_valence_top_of_the_other_spin_eV": 2.03}, "ground_state": {"method": "r²SCAN+U+rVV10", "program": "dft", "energy_above_hull_meV_per_atom": 52, "magnetic_order": "ferromagnetic", "kind_of_order_is_decided_in_this_method": false}, "notes_on_the_results": {"notes": ["Electrons, whose edge lies at the zone-boundary point k = (0.5, 0.5, −0.5): 16.1 mₑ at 11° from the normal to the ab plane, 23.1 along b and 52 at 11° from a, with a harmonic mean of 24.1. Their density-of-states mass, that of one band with both spins which would hold as many carriers as all their valleys do, is 19.7 mₑ. At the edge's own wavevector, the next band of its spin lies 0.12 eV higher. Among the states within 0.1 eV of the edge, that vertical distance falls to zero. The other spin's edge lies about 0.72 eV higher.", "Holes, whose edge lies at a point near k = (0.01, 0.18, 0.49): 2.81 mₑ along b, 200 at 19° from [10−1] and 420 at 24° from [101], with a harmonic mean of 8.26. Their density-of-states mass, that of one band with both spins which would hold as many carriers as all their valleys do, is 19.5 mₑ. At the edge's own wavevector, the next band of its spin lies 2.11 eV lower. Among the states within 0.1 eV of the edge, that vertical distance falls to about 1.88 eV. The other spin's edge lies about 2.03 eV lower.", "HSE06 puts the valence top near k = (0.52, 0.19, −0.52), so the holes' masses may differ from these.", "The gap of these bands, 2.21 eV, is well under HSE06's, 4.07, but HSE06 can overstate the gaps of such compounds, so either may be the nearer.", "The remaining notes are on the crystal's structure and ground state.", "The crystal's relaxation began in space group P2_1/c with 20 atoms in the primitive cell, and ended within 0.03 Å of the higher symmetry of space group C2/m.", "The crystal lies 52 meV per atom above another structure of this formula, a measured one (COD 1539645) in space group P2_1/c.", "The magnetic order is undecided, since the lowest states are too close to rank with confidence."], "on_the_method": {"known_error": "We have no test on magnets or on bands as narrow as its electrons' and holes', whose masses depend strongly on the functional and the U, and whose real carriers often hop as small polarons."}}, "run_times": {"this_property": ["r²SCAN+U+rVV10 single point with band energies, 4 runs (5 atoms, 640 k-points, spin-polarised): from 4 s (bands at 305 k-points) to 17 s (bands at 320 k-points) on 16 vCPUs, summing to 50 s.", "r²SCAN+U+rVV10 single point with band energies, 2 runs (5 atoms, 640 k-points, spin-polarised): 22 s (bands at 14 k-points) and 23 s (bands at 1 k-point) on 4 vCPUs (Intel Xeon).", "BoltzTraP2, band interpolation and Boltzmann transport (5 atoms, 3 bands, 500 irreducible k-points): 13 s on 4 vCPUs (AMD EPYC).", "Together these used 17 vCPU-minutes."]}}